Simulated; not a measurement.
{"title": "Be in place of Ga, by its depth in GaP(110)", "sort": "surface segregation", "process": "epitaxy on GaP from the vapour, or its doping, pretreatment or contamination", "equation": "Be (deep) + Ga (shallow) → Be (shallow) + Ga (deep)", "surface": "GaP(110): unreconstructed, and the face of cleavage rather than the usual one of growth. It is clean.", "series": [{"series": "surface segregation, as the dopant changes (its sublattice: cation sites; crystal: GaP; face: (110); cover: none)", "what_changes": "the dopant", "here": "Be"}, {"series": "surface segregation, as the crystal changes (dopant: Be; its sublattice: cation sites; face: (110); cover: none)", "what_changes": "the crystal", "here": "GaP"}], "method": {"slab": "The slab has 9 atomic layers, and was built at the bulk's r²SCAN+rVV10 lattice constants. Its lowest layer is held, as is the underside's ending of H. The top's reconstruction and cover were chosen, and weren't tested against others. The dopant was relaxed from the lattice's sites. No other form, such as an interstitial, was searched for. For this record DFT relaxed all but the 24 held atoms of the slab's 120 (BeGa₅₃P₅₄H₁₂), in a periodic cell of 11.53 by 10.87 Å at 90° (1.25 nm²) that is 30 Å high.", "dft": "Plane-wave PAW DFT in our DFT code, with a cutoff of 510 eV (around which the plane waves fade out), a 2×2 mesh of k-points shifted from Γ by 0.5 and 0.5 of a step, Gaussian smearing of 0.02 eV and a dipole correction. Structures were converged on r²SCAN+rVV10's own forces, to 0.03 eV/Å unless a doubt says otherwise, by our optimiser, in which a learned potential only chooses the next point. Each energy is then a single point with a search for lower electronic states, magnetic ones included. The values in HSE06-D3(BJ), rev-vdW-DF2 and RPBE are such single points on r²SCAN+rVV10's structures, and not those methods' own minima or saddles. RPBE has no dispersion term, so can put a state that dispersion binds, as it does a large adsorbed molecule, far too high.", "search": "Each slab was relaxed by DFT from the built lattice, with no search for rebuilt forms, so a lower form may exist."}, "known_errors": ["This sort of step missed our check against measurements. Against 6 measured segregation enthalpies on Si(001) and Ge(001), r²SCAN+rVV10 was off by 0.29 eV on average (53% of their mean size), and too low in 4. On the same structures the error was 0.30 eV (53%) in HSE06-D3(BJ), 0.26 eV (47%) in rev-vdW-DF2, 0.28 eV (51%) in RPBE. Of 9 differences over 0.3 eV between those cases, r²SCAN+rVV10 had the right sign in 8, and was off by 0.39 eV (72%) on average. The references are all one laboratory's, from growth that may not have reached equilibrium, and no compound was checked.", "On our structures, mostly of non-metals, VASP's single points repeated 133 of r²SCAN+rVV10's barriers to 0.008 eV on average (1% of their mean size), and 159 reaction energies to 0.012 eV (1%). A finer k-mesh moved such values by under 0.01 eV on average (under 1%), and by 0.17 eV at most.", "Segregation energies can depend more on the k-mesh than that average, where the dopant gives a carrier. A dopant can also give its carrier to the surface's own states, and its energy then needn't have levelled off by the deep reference's layer.", "Energies are electronic ones, extrapolated to no smearing, with no zero-point, thermal or entropy terms and no spin–orbit coupling. They hold for this slab and coverage, and the slab's size wasn't varied for this case."], "values": [{"quantity": "segregation energy to the top atomic layer", "definition": "The neutral slab's energy with the Be atom there, less that with it in the sixth atomic layer, so it's negative where the shallower site is favoured. There is one Be atom to 125 Å² of the face, so neither state is the dilute bulk's.", "eV": {"r²SCAN+rVV10": -0.08, "HSE06-D3(BJ)": -0.27, "rev-vdW-DF2": 0.22, "RPBE": 0.21}, "agreement": "The slab's 3 methods with dispersion disagree on the sign, and span 0.49 eV. RPBE, without dispersion, has the opposite sign to r²SCAN+rVV10."}, {"quantity": "segregation energy to the second atomic layer", "definition": "As for the value before, at this site.", "eV": {"r²SCAN+rVV10": 0.06, "HSE06-D3(BJ)": -0.02, "rev-vdW-DF2": 0.14, "RPBE": 0.15}, "agreement": "The slab's 3 methods with dispersion lie on both sides of zero, and span 0.16 eV. RPBE, without dispersion, has the same sign as r²SCAN+rVV10."}, {"quantity": "segregation energy to the third atomic layer", "definition": "As for the value before, at this site.", "eV": {"r²SCAN+rVV10": -0.04, "HSE06-D3(BJ)": -0.06, "rev-vdW-DF2": 0.0, "RPBE": 0.0}, "agreement": "The slab's 3 methods with dispersion span 0.06 eV."}, {"quantity": "segregation energy to the fourth atomic layer", "definition": "As for the value before, at this site.", "eV": {"r²SCAN+rVV10": -0.03, "HSE06-D3(BJ)": -0.04, "rev-vdW-DF2": -0.01, "RPBE": 0.0}, "agreement": "The slab's 3 methods with dispersion agree on the sign, and span 0.03 eV."}], "notes": ["HSE06-D3(BJ)'s values are less sure, since the program warned of the state “Be in the third atomic layer”, the state “Be in the fourth atomic layer” and the state “Be in the sixth atomic layer” (gap may close).", "In HSE06-D3(BJ) the atoms' moments differ much from r²SCAN+rVV10's in the state “Be in the sixth atomic layer”."], "states": {"about": "All of these are r²SCAN+rVV10's, unless a key names another method. An atom's number is its place in the cell, and a bonded neighbour is any atom within about 1.3 times the sum of the covalent radii, which at a saddle can be a mere contact. Atoms' moments are Hirshfeld's. A slab's gap and edges are those of the whole thin slab at its k-points, surface states and underside included, so they aren't the material's own. Those points omit Γ, so they can overstate even the slab's gap, and serve only to compare states. The dipole is the whole cell's, and is positive where its positive end is on top.", "each": [{"state": "Be in the top atomic layer", "formula": "BeGa₅₃P₅₄H₁₂", "forms_relaxed_by_dft": 1, "bonded_neighbours_Å": {"Be5": "P2 2.10, P17 2.13, P3 2.17"}, "bader_charges_e": {"Be5": 1.61}, "moments_muB": {"cell": 1.0, "P3": 0.61}, "gap_eV": {"r²SCAN+rVV10": 0.53, "HSE06-D3(BJ)": 0.96}, "band_edges_from_the_vacuum_eV": {"r²SCAN+rVV10": {"highest_filled": -5.64, "lowest_empty": -5.1}, "HSE06-D3(BJ)": {"highest_filled": -5.84, "lowest_empty": -4.88}}, "dipole_e_Å": -0.24, "positions_Å": "P2 3.94 1.24 22.83; P3 7.57 1.50 22.50; Be5 5.60 2.35 22.20; P17 5.76 3.94 20.79"}, {"state": "Be in the second atomic layer", "formula": "BeGa₅₃P₅₄H₁₂", "forms_relaxed_by_dft": 1, "bonded_neighbours_Å": {"Be14": "P2 2.20, P23 2.20, P22 2.20, P26 2.24"}, "bader_charges_e": {"Be14": 1.6}, "moments_muB": {"cell": 1.0, "P2": 0.2}, "gap_eV": {"r²SCAN+rVV10": 0.09, "HSE06-D3(BJ)": 0.23}, "band_edges_from_the_vacuum_eV": {"HSE06-D3(BJ)": {"highest_filled": -5.86, "lowest_empty": -5.63}}, "dipole_e_Å": -0.37, "positions_Å": "P2 3.84 1.12 22.59; Be14 3.84 -0.06 20.74; P22 2.04 -1.31 20.68; P23 5.65 -1.31 20.68; P26 3.84 1.23 18.90"}, {"state": "Be in the third atomic layer", "formula": "BeGa₅₃P₅₄H₁₂", "forms_relaxed_by_dft": 1, "bonded_neighbours_Å": {"Be29": "P41 2.20, P17 2.21, P26 2.21, P27 2.21"}, "bader_charges_e": {"Be29": 1.61}, "moments_muB": {"cell": 0.83}, "gap_eV": {"r²SCAN+rVV10": 0.04, "HSE06-D3(BJ)": 0.11}, "band_edges_from_the_vacuum_eV": {"HSE06-D3(BJ)": {"highest_filled": -5.91, "lowest_empty": -5.79}}, "dipole_e_Å": -0.34, "positions_Å": "P17 5.77 3.99 20.54; P26 3.96 1.39 18.80; P27 7.57 1.39 18.80; Be29 5.77 2.67 18.77; P41 5.77 3.94 16.98"}, {"state": "Be in the fourth atomic layer", "formula": "BeGa₅₃P₅₄H₁₂", "forms_relaxed_by_dft": 1, "bonded_neighbours_Å": {"Be38": "P26 2.20, P46 2.21, P47 2.21, P50 2.21"}, "bader_charges_e": {"Be38": 1.61}, "moments_muB": {"cell": 0.61}, "gap_eV": {"r²SCAN+rVV10": 0.02, "HSE06-D3(BJ)": 0.1}, "dipole_e_Å": -0.27, "positions_Å": "P26 3.84 1.22 18.67; Be38 3.84 -0.05 16.88; P46 2.04 -1.32 16.85; P47 5.65 -1.32 16.85; P50 3.84 1.21 15.06"}, {"state": "Be in the sixth atomic layer", "formula": "BeGa₅₃P₅₄H₁₂", "forms_relaxed_by_dft": 1, "bonded_neighbours_Å": {"Be62": "P50 2.20, P70 2.21, P74 2.21, P71 2.21"}, "bader_charges_e": {"Be62": 1.61}, "gap_eV": {"r²SCAN+rVV10": 0.0, "HSE06-D3(BJ)": 0.08}, "dipole_e_Å": -0.13, "positions_Å": "P50 3.84 1.22 14.81; Be62 3.84 -0.05 13.02; P70 2.04 -1.33 13.02; P71 5.65 -1.33 13.02; P74 3.84 1.21 11.20"}]}, "run_times": ["r²SCAN+rVV10 relaxation in our DFT code, with the learned potential PET-MAD choosing the steps, 5 runs (120 atoms): 367 to 1,115 s each on 16 vCPUs (AMD EPYC, Intel Xeon).", "r²SCAN+rVV10 single point in our DFT code, with a search for lower electronic states, 5 runs (120 atoms): 282 to 769 s each on 16 vCPUs (AMD EPYC, Intel Xeon).", "rev-vdW-DF2 single point in our DFT code, with a search for lower electronic states, 5 runs (120 atoms): 127 to 280 s each on 16 vCPUs (AMD EPYC, AMD EPYC 9755, Intel Xeon).", "RPBE single point in our DFT code, with a search for lower electronic states, 5 runs (120 atoms): 171 to 272 s each on 16 vCPUs (AMD EPYC, Intel Xeon, Intel Xeon 6975P-C).", "HSE06-D3(BJ) single point in our DFT code, with a search for lower electronic states, 2 runs (120 atoms): 28 to 31 s each on one H100.", "HSE06-D3(BJ) single point in our DFT code, with a search for lower electronic states, 3 runs (120 atoms): 381 to 849 s each on 32 vCPUs (AMD EPYC, Intel Xeon)."]}